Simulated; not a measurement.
{"property": "hyperfine couplings of a paramagnetic defect, as ESR and ENDOR would see them", "host": "α-Al₂O₃", "formula": "Al2O3", "defect": "an interstitial Al", "symbol": "Al_i", "charge": 2, "spin_S": "1/2", "method": "Every coupling is calculated by DFT, and not measured, in the plane-wave PAW program VASP 6.6.1 (a patched build), with the tensors as in Szász, Hornos, Marsman and Gali (Phys. Rev. B 88, 075202). Each is under its method's name: the screened hybrid HSE06; DD-PBE0, an unscreened hybrid with a share of 1/ε∞ = 0.322 of exact exchange (with ε∞ from r²SCAN in our DFT code); the meta-GGA r²SCAN; or the GGA PBEsol. With less exact exchange a trapped carrier tends to spread further. The cell has 190 sites, on r²SCAN's lattice from our DFT code, with the Γ point alone, a cutoff of 400 eV and the PAW files Al_GW and O. The starting structure and the spin came from an earlier search over sites, shapes and spins, in r²SCAN and HSE06 in our DFT code. HSE06 relaxed it at that spin, aiming at forces under 0.05 eV/Å. Each method was then made self-consistent at that one structure and spin, from HSE06's orbitals. The contact term includes VASP's perturbative term for the core's polarisation at O, which VASP finds with a GGA's potential in every method. It leaves out the frozen core's polarisation at Al. The calculation is scalar-relativistic, with no spin–orbit coupling, and so has no g shift and no orbital term. It has no vibrations either. Nuclear spins, moments and abundances are from EasySpin's table, after Stone (IAEA INDC(NDS)-0658 and 0650).", "lab_check": "For nuclei other than transition-metal guests' own, the method passed its check against 73 measured couplings of 45 centres: HSE06's median error in a coupling's size was 7%, with 65 within 30%. DD-PBE0's was 7%, r²SCAN's 10% and PBEsol's 19%. HSE06's median error in 16 measured quadrupole couplings' sizes was 8%, and 58 of 71 centres had the point group of their source's model. Signs weren't checked, and many of the measured values were read from abstracts or from others' tables. Another 8 measured centres have no finished calculation.", "known_error": "In tests in HSE06 on a few centres, the largest coupling of the atom with the most spin changed by up to 7% in a cell twice as large (5 centres, in SiC, AlN, Si₃N₄ and HfO₂), by up to 3% with a higher cutoff and finer grids (9 centres), and by under 1% when relaxed further (10). In the first two of those tests, weaker couplings changed by up to 11% and 6%. All of those were at the Γ point. For five more centres in smaller cells of InGaZnO₄, In₂O₃ and ZnO, three of them at a mean-value point, the higher cutoff and finer grids changed none by over 4%. In narrower gaps the spin reaches further, and the errors are larger: for Se⁺ in Si, in PBEsol, 512 sites on a mesh changed the nearest Si's coupling by about 20%, and a weaker one by over a factor of two. Each PAW file was tested on a few small radicals or free ions, against all-electron X2C in PySCF in the same functional, with the coupling's operator by our own code. Each isotope below has VASP's error in a for the worst test with s-like spin, and for the worst with pure p or d spin, whose a comes from polarisation alone, where there was such a test. Those errors are percentages of the all-electron HSE06 value, and a positive one lies on the side away from zero. With p or d spin, much of r²SCAN's and PBEsol's difference from HSE06 in a is this error in the core's treatment, so b and the atoms' spins compare the functionals more fairly. The field gradients weren't tested in that way. Quadrupole couplings of B, Zn, Ga, Ge and In may be somewhat off. Searching 47 defects again, with three times the random moves, found a state that was over 0.1 eV lower at 5 of their 154 stable charges (3%), all in oxides.", "definitions": "Couplings are for H = S·A·I, with the state's whole spin S, and include the sign of the isotope's magnetic moment. The isotropic part a is the contact term. The axial part b is half of the dipolar principal value of largest size, so an axial tensor has a + 2b along its axis and a − b across it. At g = 2, 28.0 MHz splits a line by 1 mT. Vzz is the electric field gradient's principal value of largest size, and η is |Vxx − Vyy|/|Vzz|. In the methods other than HSE06, b and Vzz are from the principal values whose axes lie nearest to HSE06's. An atom's spin is the net spin, in electrons, of all the space that is nearer to it than to any other atom, so a vacancy's is shared among its neighbours. The parts by angular momentum are those within its PAW sphere, which misses much of a diffuse orbital and can take in some of a neighbour's. Places are in Å from the defect's middle. They and the axes are in the Cartesian frame of the primitive cell below. A small v is a vacancy.", "notes": ["In the search this charge was never the lowest, at any Fermi level in the gap, so it would be seen only out of equilibrium, as after light or irradiation.", "The quadrupole coupling of Al may be somewhat too small, through its PAW file."], "structure_in_HSE06": {"in_words": "One Al lies between the sites, with 6 O at 1.91 to 1.99 Å and 2 Al at 2.25 to 2.38 Å.", "atoms_as_element_x_y_z_spin": ["Al 0.00 0.00 0.00 0.20", "O 0.71 1.34 -1.17 0.00", "O 0.80 -1.28 -1.17 0.00", "O -1.51 -0.06 -1.17 0.00", "O -0.98 1.51 0.84 0.12", "O -0.82 -1.61 0.84 0.12", "O 1.80 0.09 0.84 0.12", "Al 0.00 0.00 2.25 0.34", "Al 0.00 0.00 -2.38 0.00"]}, "spin_on_all_atoms_by_element": {"HSE06": {"Al": 0.56, "O": 0.43}, "DD-PBE0": {"Al": 0.57, "O": 0.43}, "r²SCAN": {"Al": 0.57, "O": 0.43}, "PBEsol": {"Al": 0.54, "O": 0.46}}, "isotopes": {"²⁷Al": {"I": "5/2", "γ/2π_MHz/T": 11.103, "Q_barn": 0.1466, "natural_abundance_percent": 100.0, "tests_on_radicals": {"with s-like spin": {"all_electron_a_in_HSE06_MHz": 640, "VASP's_error_percent": {"HSE06": -1, "r²SCAN": -5, "PBEsol": 0}}, "with pure p spin": {"all_electron_a_in_HSE06_MHz": -118, "VASP's_error_percent": {"HSE06": 4, "r²SCAN": 11, "PBEsol": -4}}, "VASP's_error_in_b_in_HSE06_percent": 0}}, "¹⁷O": {"I": "5/2", "γ/2π_MHz/T": -5.774, "Q_barn": -0.0256, "natural_abundance_percent": 0.038, "tests_on_radicals": {"with s-like spin": {"all_electron_a_in_HSE06_MHz": -275, "VASP's_error_percent": {"HSE06": 3, "r²SCAN": 15, "PBEsol": 6}}, "with pure p spin": {"all_electron_a_in_HSE06_MHz": -58.8, "VASP's_error_percent": {"HSE06": 5, "r²SCAN": 69, "PBEsol": 19}}, "VASP's_error_in_b_in_HSE06_percent": 2}}}, "about_the_shells": "No symmetry was imposed on the runs. The approximate point group has those of the crystal's operations that keep the nearby atoms within 0.07 Å (0.2 Å in a flexible network, if its bonds match), and the main spins and their couplings within 15%, in HSE06 or on a mesh if one was run. Spins and tensors are averaged over it, since the supercell and its k-point often have less symmetry than the defect. Where they split like nuclei by more than that, the group found is too low. A shell is the nuclei of one element that lie about as far from the defect's middle and whose principal values match within about 5% of the largest, by symmetry or by chance. Its values are their mean, and its place, neighbours and axis are those of one of them. Only the defect's own atoms, those with the most spin and the most strongly coupled are given, and none that lies nearly as close to the defect's image in the next cell. The values are for one frozen structure, whose spin can be gathered on fewer atoms than ESR finds. A real centre that hops or tunnels between like distortions shows their average, and one on another of the host's sites may differ.", "approximate_point_group": "C3", "shells": [{"nucleus": "²⁷Al", "count": 1, "role": "the defect's own", "place_Å": "0.00 0.00 0.00", "from_the_nearest_atom_with_the_most_spin_Å": 2.25, "neighbours": "6 O at 1.91 to 1.99 Å and 1 Al at 2.25 Å", "spin_on_each_atom": {"HSE06": 0.198, "DD-PBE0": 0.201, "r²SCAN": 0.201, "PBEsol": 0.182}, "spin_in_its_sphere_in_HSE06": {"s": 0.061, "p": 0.059, "d": 0.027}, "isotropic_a_MHz": {"HSE06": 587, "DD-PBE0": 591, "r²SCAN": 579, "PBEsol": 573}, "axial_b_MHz": {"HSE06": 28.4, "DD-PBE0": 29.3, "r²SCAN": 28.9, "PBEsol": 23.9}, "principal_values_in_HSE06_MHz": [644, 559, 559], "axis_of_b_in_HSE06": "0.00 0.00 1.00", "quadrupole_coupling_eQVzz/h_MHz": {"HSE06": -12.7, "DD-PBE0": -13.0, "r²SCAN": -12.8, "PBEsol": -11.3}, "η_in_HSE06": 0.0}, {"nucleus": "²⁷Al", "count": 1, "role": "the one with the most spin in HSE06", "place_Å": "0.00 0.00 2.25", "neighbours": "3 O at 1.77 Å and 1 Al at 2.25 Å", "spin_on_each_atom": {"HSE06": 0.344, "DD-PBE0": 0.349, "r²SCAN": 0.347, "PBEsol": 0.314}, "spin_in_its_sphere_in_HSE06": {"s": 0.139, "p": 0.117, "d": 0.017}, "isotropic_a_MHz": {"HSE06": 1322, "DD-PBE0": 1337, "r²SCAN": 1301, "PBEsol": 1233}, "axial_b_MHz": {"HSE06": 48.1, "DD-PBE0": 49.2, "r²SCAN": 48.2, "PBEsol": 41.8}, "principal_values_in_HSE06_MHz": [1418, 1274, 1274], "axis_of_b_in_HSE06": "0.00 0.00 1.00", "quadrupole_coupling_eQVzz/h_MHz": {"HSE06": -17.6, "DD-PBE0": -18.1, "r²SCAN": -17.6, "PBEsol": -15.3}, "η_in_HSE06": 0.0}, {"nucleus": "¹⁷O", "count": 3, "place_Å": "-0.98 1.51 0.84", "from_the_nearest_atom_with_the_most_spin_Å": 2.29, "neighbours": "4 Al at 1.83 to 2.01 Å", "spin_on_each_atom": {"HSE06": 0.12, "DD-PBE0": 0.12, "r²SCAN": 0.118, "PBEsol": 0.116}, "spin_in_its_sphere_in_HSE06": {"s": 0.019, "p": 0.077}, "isotropic_a_MHz": {"HSE06": -178, "DD-PBE0": -179, "r²SCAN": -184, "PBEsol": -176}, "core's_part_of_a_in_HSE06_MHz": 11.1, "axial_b_MHz": {"HSE06": -16.9, "DD-PBE0": -17.2, "r²SCAN": -16.8, "PBEsol": -15.5}, "principal_values_in_HSE06_MHz": [-212, -162, -161], "axis_of_b_in_HSE06": "-0.54 0.81 -0.23", "quadrupole_coupling_eQVzz/h_MHz": {"HSE06": -1.4, "DD-PBE0": -1.42, "r²SCAN": -1.32, "PBEsol": -1.18}, "η_in_HSE06": 0.29}, {"nucleus": "¹⁷O", "count": 3, "place_Å": "-1.50 0.04 3.18", "from_the_nearest_atom_with_the_most_spin_Å": 1.77, "neighbours": "4 Al at 1.77 to 2.11 Å", "spin_on_each_atom": {"HSE06": 0.013, "DD-PBE0": 0.012, "r²SCAN": 0.012, "PBEsol": 0.014}, "spin_in_its_sphere_in_HSE06": {"s": 0.002, "p": 0.009}, "isotropic_a_MHz": {"HSE06": -16.3, "DD-PBE0": -15.5, "r²SCAN": -16.1, "PBEsol": -21.4}, "core's_part_of_a_in_HSE06_MHz": 1.34, "axial_b_MHz": {"HSE06": -2.4, "DD-PBE0": -2.39, "r²SCAN": -2.29, "PBEsol": -2.32}, "principal_values_in_HSE06_MHz": [-21.1, -13.9, -13.8], "axis_of_b_in_HSE06": "-0.53 0.10 0.84", "quadrupole_coupling_eQVzz/h_MHz": {"HSE06": 2.81, "DD-PBE0": 2.81, "r²SCAN": 2.7, "PBEsol": 2.63}, "η_in_HSE06": 0.43}, {"nucleus": "¹⁷O", "count": 3, "place_Å": "3.88 1.39 0.91", "from_the_nearest_atom_with_the_most_spin_Å": 4.34, "neighbours": "4 Al at 1.85 to 1.97 Å", "spin_on_each_atom": {"HSE06": 0.005, "DD-PBE0": 0.004, "r²SCAN": 0.005, "PBEsol": 0.006}, "spin_in_its_sphere_in_HSE06": {"s": 0.001, "p": 0.002}, "isotropic_a_MHz": {"HSE06": -6.9, "DD-PBE0": -6.31, "r²SCAN": -7.87, "PBEsol": -10.7}, "core's_part_of_a_in_HSE06_MHz": 0.3, "axial_b_MHz": {"HSE06": -0.66, "DD-PBE0": -0.65, "r²SCAN": -0.67, "PBEsol": -0.68}, "principal_values_in_HSE06_MHz": [-8.21, -6.27, -6.23], "axis_of_b_in_HSE06": "0.80 0.58 0.18", "quadrupole_coupling_eQVzz/h_MHz": {"HSE06": 2.2, "DD-PBE0": 2.2, "r²SCAN": 2.08, "PBEsol": 2.06}, "η_in_HSE06": 0.75}], "agreement_between_methods": {"about": "Each is against HSE06. The overlap is 1 − Σ|s − s′|/Σ(|s| + |s′|) over all atoms, and is 1 where their spins are the same. The counts and the mean are over the shells above that have a principal value of 5 MHz or more in HSE06, and the mean is of the changes' sizes, in the principal value whose axis lies nearest to that of HSE06's largest.", "DD-PBE0": {"overlap_of_the_atoms'_spins": 0.99, "shells_with_the_same_sign_of_a": "5 of 5", "same_strongest_shell": true, "mean_change_in_the_largest_principal_value_percent": 3}, "r²SCAN": {"overlap_of_the_atoms'_spins": 0.99, "shells_with_the_same_sign_of_a": "5 of 5", "same_strongest_shell": true, "mean_change_in_the_largest_principal_value_percent": 4}, "PBEsol": {"overlap_of_the_atoms'_spins": 0.94, "shells_with_the_same_sign_of_a": "5 of 5", "same_strongest_shell": true, "mean_change_in_the_largest_principal_value_percent": 17}}, "host_crystal": {"space_group": "R-3c", "primitive_cell_Å": ["-4.7596 0.0000 0.0000", "2.3798 -4.1219 0.0000", "-2.3798 1.3740 4.3321"], "supercell_matrix": [[-2, -3, -1], [0, 2, -1], [3, 0, -1]], "nearest_image_Å": 12.7}, "run_times": ["a rough start in PBEsol or PBEsol+U, an HSE06 relaxation, and the couplings in HSE06 and then in the three other methods, in VASP (191 atoms): 3,235 s on 16 vCPUs (AMD EPYC)."]}